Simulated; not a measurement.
{"material": "amorphous Ta₀.₇La₀.₃O₂.₂ on Si", "family": "amorphous insulators on silicon, germanium and other cubic channels", "design": {"channel": "Si", "host": "Ta", "guest": "La", "share": 0.3, "nitrogen": 0}, "what": "band alignment of amorphous Ta₀.₇La₀.₃O₂.₂ and Si(001), as the mean of 10 stacks", "method": "A stack is periodic, with two abrupt interfaces on Si(001), and has no native oxide, interlayer, hydrogen or fixed charge. The insulator has just enough extra anions to take the electrons of the faces' cut bonds. The insulator was melted and quenched between the faces by the learned potential PET-MAD, with every mass set to 25 u, under restraints that keep the channel whole, its back bonds free of anions, the anions apart and the film unpolarised. Then r²SCAN relaxed it for up to about eight steps at one k-point, with the channel's inner planes held, and lined up the two sides by the potentials at their atoms. The insulator's edges are medians over 6 cells of the glass alone, which PET-MAD quenched and r²SCAN relaxed. They are from PBE0 with 1/ε∞ of exact exchange, in one snapshot of PET-MAD's zero-point and 300 K vibrations. The channel's edges are HSE06's at r²SCAN's lattice, with the valence edge raised as spin–orbit coupling raises r²SCAN's. The code is our DFT code, but for the channel's lattice and spin–orbit shift and the glass's ε∞, which are VASP's. The optical permittivity is from r²SCAN in VASP.", "check_against_measurements": {"summary": "This method failed its check, against internal photoemission from one group on 12 channels and photoemission from seven groups on silicon. Between channels, a change in the insulator's conduction edge over the channel's valence edge was 0.68 eV off (root mean square), where 0.5 was allowed and predicting no change gives 0.70. A change of insulator was 0.69 eV off for electrons, against 0.64, and 0.87 for holes, against 0.92. Without silica, both were about twice as far off as predicting no change. Against internal photoemission, the conduction edges of insulators other than silica lay 0.5 eV too low on silicon, on average, and 0.5 eV too high on germanium. Barriers for holes were 0.7 eV too high on average, and Al₂O₃'s and HfO₂'s on silicon 0.9 to 2.3 eV too high. Nine of the alloy channels weren't compared, SiGe among them. The channel's gap, which the barrier for electrons subtracts, is unchecked, as are the density, the permittivity and the bonds.", "properties": {}}, "caveats": ["The potential feels no long-range field, and it sets where the ions near the interface end up, and so the interface's dipole. Melting eight pairs again in r²SCAN moved their mean barriers by up to 0.7 eV, and the standard errors leave that out.", "A stack has a gap if r²SCAN gives it over 0.3 eV at its one k-point. The others are averaged in, and the mean is unsound if they are the majority.", "By our own rule, a cell is partly crystallised if its cations' strongest Bragg peak is over half a perfect crystal's. Glassy ones have 0.15 to 0.4 of it, and some lie between.", "The hybrid's gaps of these glasses can miss those of real films by about 2 eV either way. Silica's is 9.9 eV against a measured 8.9 (Afanas'ev and Stesmans, 2000)."], "against_photoemission": "This very pair wasn't compared. In the check's Ta₂O₅ on Si, the barrier for holes is 0.53 eV above one group's measured value. This design may miss by another amount.", "percent_of_stacks_with_a_gap": 100.0, "channel_gap_ev": 1.117, "values": {"electron_barrier_ev": 1.261, "hole_barrier_ev": 3.346, "insulator_gap_ev": 5.723, "density_g_cm3": 7.265, "optical_permittivity": 4.108}, "standard_errors_of_sampling": {"electron_barrier_ev": 0.117, "hole_barrier_ev": 0.073, "insulator_gap_ev": 0.106, "density_g_cm3": 0.095, "optical_permittivity": 0.058}, "standard_deviation_between_stacks_ev": 0.21, "with_the_glass_edges_from": {"r2scan": {"electron_barrier_ev": 0.521, "hole_barrier_ev": 2.498}, "hse06": {"electron_barrier_ev": 0.893, "hole_barrier_ev": 3.181}, "dielectric_dependent_pbe0_at_rest": {"electron_barrier_ev": 1.237, "hole_barrier_ev": 3.507}}, "partly_crystallised_but_counted_with_the_rest": {"stacks": "0 of 10", "cells_of_the_glass": "0 of 6"}, "definitions": "The barrier for holes is the channel's valence edge less the insulator's, and that for electrons is the insulator's conduction edge less the channel's. By our own rule, the glass's valence edge passes over one filled level for every 20 anions, which in oxides usually puts it 0.2 to 0.7 eV under the highest, and with nitrogen can put it further. Its conduction edge passes over up to as many empty levels that are spread over fewer than ten atoms.", "run_times": ["r²SCAN and HSE06 on the channel's crystal in our DFT code (8 atoms): 26 s on 16 vCPUs (Intel Xeon).", "melt, quench and vibrations of the glass with PET-MAD, 6 runs (96 atoms): 793 to 2,011 s each on 4 vCPUs (AMD EPYC, Intel Xeon).", "r²SCAN relaxation of the glass in our DFT code, 6 runs (96 atoms): 142 to 574 s each on 16 vCPUs (AMD EPYC, Intel Xeon).", "levels of the glass in our DFT code, once with HSE06 and twice with dielectric-dependent PBE0, 6 runs (96 atoms): 222 to 411 s each on 16 vCPUs (AMD EPYC, Intel Xeon).", "melt and quench of the insulator on the channel with PET-MAD, 10 runs (213 atoms): 1,100 to 1,289 s each on 16 vCPUs (AMD EPYC).", "r²SCAN relaxation of the stack in our DFT code, 10 runs (213 atoms): 117 to 407 s each on 16 vCPUs (AMD EPYC, Intel Xeon)."]}